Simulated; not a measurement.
{"formula": "Au14InGe", "space_group": "Amm2", "property": "Bader charges", "method": {"name": "r²SCAN, with Bader's analysis of the density", "program": "our DFT code", "known_error": "In our tests on over 100 crystals, our DFT code's and VASP's mean charges of an element differed by 0.01 e in the median, and by about 0.3 e at most, in perchlorates, where our DFT code's match a calculation with all the electrons."}, "notes": ["Sites are numbered by element in the order of the structure's list, and are given only where an element's atoms differ by 0.05 e or more.", "A Bader charge is not an oxidation state: in a salt it's usually smaller, and in an alloy it also counts how the atoms share the space.", "Our own script averages the atoms' charges, and gives any maximum of the density on a bond between two like atoms of a non-metal or metalloid to those atoms.", "Electrons between the atoms, as in an electride, count as an atom's unless the density has a maximum there.", "The values leave out spin–orbit coupling."], "structure": {"cell": {"a": 9.565, "b": 5.932, "c": 10.052}, "sites": [["Au", "2a", 0, 0, 0], ["Au", "2a", 0, 0, 0.5003], ["Au", "4c", 0.2499, 0, 0.1677], ["Au", "4c", 0.2494, 0, 0.6684], ["Au", "4d", 0, 0.2505, 0.7494], ["Au", "4e", 0.5, 0.2493, 0.2496], ["Au", "8f", 0.2496, 0.2484, 0.4184], ["In", "2b", 0.5, 0, 0.9981], ["Ge", "2b", 0.5, 0, 0.499]], "relaxed_in": "r²SCAN", "starting_structure": "a calculated one from the Alexandria database"}, "values": {"mean_charges_e": {"Au": -0.09, "In": 0.87, "Ge": 0.33}, "charges_of_unlike_sites_e": {"Au1": -0.01, "Au2": -0.01, "Au3": -0.07, "Au4": -0.04, "Au5": -0.02, "Au6": -0.23, "Au7": -0.12}, "mean_basin_volumes_Å3": {"Au": 18.1, "In": 15.3, "Ge": 15.8}}, "ground_state": {"method": "r²SCAN", "program": "our DFT code", "energy_above_hull_meV_per_atom": 50, "magnetic_order": "none"}, "run_times": {"this_property": ["Our DFT code, r²SCAN single point with Bader charges (16 atoms, 864 k-points): 92 s on 16 vCPUs (Intel Xeon)."]}}